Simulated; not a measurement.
{"formula": "Rb2Y2US6", "space_group": "C2/m", "property": "magnetic ground state among collinear orders", "method": {"name": "r²SCAN+rVV10", "program": "dft", "known_error": "On compounds of Ce, Yb and the actinides in our tests, it told rightly whether a magnet has a net moment or is an antiferromagnet in 29 of 41, and gave moments to 30 of 43 that have no magnetic order. Its competing phases and elements may have used any of our builds. Put on one zero, their energies agreed within 0.13 meV per atom in nine of ten, but about one magnetic run in fifty ended in another state."}, "notes": ["The moments are spins alone, and a site's is that within a sphere whose radius is about 0.4 of its atom's shortest bond.", "The values with spin–orbit coupling rest on a further run, with no atom moved and the spins started along c. All the others leave it out. A small change in an actinide's spin doesn't show that the coupling matters little.", "A partly filled 5f shell has several states in r²SCAN, and a calculation can end in one that is up to 0.1 eV per atom above the lowest, with another gap and another ranking of the magnetic orders.", "The moments on uranium are the spins alone, without the orbital moment, which opposes the spin and is usually as large or larger. The real moments on uranium, and their order, may be quite different, or they may vanish.", "The fillings of the 5f orbitals in these states weren't compared, so some of the difference between them may not be a coupling of the spins.", "r²SCAN puts the filled 5f levels of uranium too high and the empty ones too low, so the real gap may be much wider than r²SCAN's.", "With spin–orbit coupling a gap in r²SCAN+rVV10 is usually too narrow, so it needn't be nearer the real one than the gap without."], "caution": "Some of these results are doubtful; see the notes after them.", "values": {"magnetic_order": "antiferromagnetic", "kind_of_order_is_decided_in_this_method": true, "net_moment_μB_per_formula_unit": 0.0, "site_moments_μB": {"U": [1.9, -1.9]}, "with_spin_orbit": {"sizes_of_spin_moments_μB": {"U": 1.77}}, "without_it_on_the_same_k_points": {"sizes_of_spin_moments_μB": {"U": 1.9}}, "list_of_orders": [{"order": "the ground state's order (spins opposed in 2/3 of the U–U pairs at 6.94 Å and none at 8.10 Å)", "energy_meV_per_magnetic_atom": -54}, {"order": "spins opposed in 2/3 of the U–U pairs at 6.94 Å and all at 8.10 Å", "energy_meV_per_magnetic_atom": -54}, {"order": "parallel spins", "energy_meV_per_magnetic_atom": 0}, {"order": "spins opposed in none of the U–U pairs at 6.94 Å and all at 8.10 Å", "energy_meV_per_magnetic_atom": 0.0}]}, "structure": {"cell": {"a": 6.949, "b": 12.067, "c": 8.085, "beta": 106.91}, "sites": [["Rb", "4g", 0, 0.1683, 0], ["Y", "4h", 0, 0.3335, 0.5], ["U", "2c", 0, 0, 0.5], ["S", "4i", 0.265, 0, 0.3114], ["S", "8j", 0.228, 0.166, 0.689]], "relaxed_in": "r²SCAN+rVV10", "starting_structure": "a calculated one from the Alexandria database"}, "ground_state": {"method": "r²SCAN+rVV10", "program": "dft", "energy_above_hull_meV_per_atom": 7}, "notes_on_the_results": {"notes": ["By their coarse meshes of k-points, the list's energies can be several meV off.", "Spins are opposed in 2/3 of the U–U pairs at 6.96 Å and in none at 8.09 Å. The spins form alternating (110) layers, 5.8 Å apart. With its spins parallel, the net moment is 2.00 μB per formula unit, which counts the spin outside the spheres too.", "This is the lowest state found from seven collinear starts. The list's distances and energies, per U, are from rougher runs with fewer k-points, on the structure relaxed from parallel spins. With the two compared states relaxed and with the full k-points, this state lies 58 meV per U below parallel spins. The list leaves out further states, from 0.0 up.", "In its magnetic order, a distortion strains the crystal by up to 0.3%, which is averaged out in the structure that is given."]}}